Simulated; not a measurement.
{"formula": "Na2UO4", "space_group": "Pbam", "property": "dielectric response", "method": {"name": "r²SCAN perturbation theory, at 0 K", "program": "dft", "known_error": "In our tests against measurements, in r²SCAN, electronic permittivities under 5, in transition metals' compounds, were typically 10% off (4 crystals), and static ones under 20 were 4% off (85, mostly measured at room temperature), but no tested crystal had Pa or a heavier actinide."}, "notes": ["The indices and the reflectance, at normal incidence, hold well below the gap and above the vibrations, and the polarisability is by Clausius and Mossotti's relation. A single permittivity is a mean over directions, and the single index and the reflectance follow from the mean electronic permittivity. The principal indices are listed lowest first, and the birefringence is their spread.", "Tensors have x along a and y in the plane of a and b, and a Born tensor is that of the atom at its site's listed position, with a row for each direction of the field. An element's sites are numbered in the structure's order.", "The listed frequencies are harmonic, at Γ and transverse, with each degenerate set given once. Stability away from Γ wasn't calculated.", "The values leave out spin–orbit coupling.", "The remaining notes are on the crystal's structure and ground state.", "Where empty 5f levels set the gap, that in r²SCAN can be far narrower than a hybrid functional's, and we haven't tested it against measurement.", "With spin–orbit coupling a gap in r²SCAN is usually too narrow, so it needn't be nearer the real one than the gap without."], "structure": {"cell": {"a": 5.686, "b": 9.694, "c": 3.51}, "sites": [["Na", "4g", 0.0582, 0.3158, 0], ["U", "2b", 0, 0, 0.5], ["O", "4g", 0.211, 0.0543, 0], ["O", "4h", 0.1459, 0.8216, 0.5]], "relaxed_in": "r²SCAN", "starting_structure": "a calculated one from the Materials Project"}, "values": {"static_permittivity": 10.3, "electronic_permittivity": 3.58, "ionic_permittivity": 6.74, "refractive_index": 1.89, "principal_refractive_indices": [1.679, 1.814, 2.15], "birefringence": 0.471, "reflectance_below_the_gap": 0.095, "electronic_polarisability_Å3_per_formula_unit": 10.7, "static_permittivity_tensor": [[6.14, 0, 0], [0, 9.77, 0], [0, 0, 15.0]], "electronic_permittivity_tensor": [[2.82, 0, 0], [0, 3.29, 0], [0, 0, 4.62]], "born_charges_e": [{"site": "Na", "mean": 1.12, "tensor": [[1.17, 0.05, 0], [0.27, 1.21, 0], [0, 0, 0.98]]}, {"site": "U", "mean": 5.41, "tensor": [[3.19, -0.57, 0], [-0.64, 5.04, 0], [0, 0, 8.0]]}, {"site": "O1", "mean": -2.16, "tensor": [[-1.57, -0.43, 0], [-0.43, -1.07, 0], [0, 0, -3.85]]}, {"site": "O2", "mean": -1.66, "tensor": [[-1.2, 0.83, 0], [0.85, -2.66, 0], [0, 0, -1.13]]}], "infrared_active_frequencies_cm-1": [58, 76, 154, 159, 161, 188, 241, 257, 293, 301, 302, 319, 383, 446, 452, 683, 760], "permittivity_that_each_adds": [0.33, 0.13, 0.0, 0.02, 1.19, 0.38, 0.07, 0.15, 1.76, 0.01, 0.03, 0.01, 1.7, 0.19, 0.39, 0.34, 0.04], "other_optical_frequencies_cm-1": [68, 86, 145, 145, 150, 168, 175, 195, 201, 233, 239, 246, 276, 283, 289, 320, 358, 376, 511, 552, 703, 730], "highest_polar_longitudinal_frequency_cm-1": 795}, "ground_state": {"method": "r²SCAN", "program": "dft", "energy_above_hull_meV_per_atom": 0, "magnetic_order": "none"}, "notes_on_the_results": {"notes": ["Of the 6.74 that the ions add to the mean permittivity, 1.76 comes from the vibration at 293 cm⁻¹ (kinetic energy 84% O), 1.70 from that at 383 cm⁻¹ (96% O) and 1.19 from that at 161 cm⁻¹ (81% Na). The lowest vibration that adds 0.1 or more is at 58 cm⁻¹ (78% U and 17% O), and adds 0.33. The polar vibrations' mean frequency, weighted by what each adds and taken over inverse squares, is 175 cm⁻¹.", "The lowest optical vibration's kinetic energy is 78% U and 17% O, and the highest one's 87% O and 13% U.", "The structure's symmetry forbids piezoelectricity."]}, "run_times": {"this_property": ["r²SCAN DFPT Γ-point phonons, permittivity and Born charges with their ground state (14 atoms, 80 k-points, 320-point k-mesh for the field's response in a reduced basis, 840-point k-mesh for the sum of the electric susceptibility): 3.7 min on 16 vCPUs (AMD EPYC)."]}}